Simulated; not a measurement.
{"material": "amorphous SiO₂/largely crystalline HfO₂ with an oxide layer of 75% Ca and 25% Sn", "family": "dipole layers between amorphous silica and largely crystalline hafnia", "design": {"dopant": "Sn", "codopant": "Ca", "share": 75}, "added_cations_1e14_per_cm2": {"Ca": 5.44, "Sn": 1.81}, "method": "Learned potentials made this structure. NEP89 quenched the two films, and PET-MAD relaxed them, and then, with every mass set to 25 u, melted the middle of the stack at 5000 K, held it at 3200 K for 4.5 ps, cooled it to 1400 K in 9 ps and then to 100 K, and relaxed it. r²SCAN at 500 eV (PAW, Γ point, dipole correction) then relaxed it for up to 12 steps, towards 0.12 eV/Å. Atoms tagged 0 stayed where the potentials put them, and those tagged 2 moved as one body. The undoped stacks' and crystalline oxides' values were calculated beforehand in the DFT code, with the same PAW files. A threshold shift is the vacuum step of a blank, which is the same stack with a layer of HfO₂, less this stack's.", "check_against_measurements": "This method missed its check: for six elements, differences between mean shifts were 0.32 V off, where 0.25 was allowed and predicting no change gives 0.44. That supports a large change's direction, and not its size. The other quantities are unchecked. No measured shift was compared for Ca. No measured shift was compared for Sn.", "limits": "There is no silicon channel, gate metal or fixed charge, and the layer was put at the interface by hand. The potentials have no explicit long-range electrostatics. PET-MAD's energies favour large dipoles more than r²SCAN's do, so it probably exaggerates differences between layers. The slab's free faces can set its gap. The melt's height is fixed by an assumed volume for each oxide, which the added thickness mostly repeats.", "note": "This is one small glass. Its step scatters from glass to glass by 0.6 to 1.2 V, depending on the layer, so only the mean of many is a prediction. A state's shares are as the DFT code divides it among the atoms, and another division would give other shares.", "zero_of_the_shifts": "The blank only adds HfO₂ to HfO₂, which should shift nothing, yet its vacuum step lies 0.26 ± 0.05 V from that of the stack with no layer, for an unknown cause. So the zero of these shifts is unsure by about that much, and those from the blank were mostly more negative than the measured ones.", "threshold_shift_of_all_cells_V": {"mean": -0.666, "standard_error": 0.08, "cells": 123, "mean_from_the_stack_with_no_layer": -0.394}, "r2SCAN": {"vacuum_step_hafnia_less_silica_eV": -1.198, "slab_gap_eV": 1.71, "highest_filled_state_shares": {"O": 0.93, "Si": 0.02, "Hf": 0.02, "Ca": 0.02, "Sn": 0.0}, "lowest_empty_state_shares": {"O": 0.53, "Si": 0.03, "Hf": 0.02, "Ca": 0.01, "Sn": 0.41}, "threshold_shift_V": -0.171, "largest_force_left_eV_per_angstrom": 0.645, "dopants": {"Ca": {"effective_coordination_number": 4.59, "oxygen_bond_angstrom": 2.325, "share_of_its_oxygens_on_Si": 0.55, "share_of_its_oxygens_on_Hf": 0.69}, "Sn": {"effective_coordination_number": 4.57, "oxygen_bond_angstrom": 2.008, "share_of_its_oxygens_on_Si": 0.56, "share_of_its_oxygens_on_Hf": 0.67}}, "Si_O_Si_bridges": 38, "oxygens_on_one_Si": 20, "O_O_bonds": 0}, "structure_from_the_learned_potentials": {"cell_angstrom": [10.5, 10.5, 29.0], "elements": "O O Si O O O O Si Si O O Si O O O Si O O Si Si Si O O Si O O O Si O O Si Si O O O O O Si Si O O O Si Si O O Si O O Si O O O O O O O O O Si O Si Si O O O O Si Si O O Si Hf O O O Hf Hf O O O Hf O Hf O Hf Hf O O Hf Hf O O O O Hf O O O O Hf Hf O Hf Hf O O O O O O O O O Hf Hf Hf Hf O O O O O Hf O O Hf O O O O Hf O O O Hf Hf O O O Hf O O O O O O Ca Ca Ca Ca O Sn O Sn Ca O O O Ca O O", "tags": "100010111010110001101101111100110011101101010001000101011110010100001000112212121111212222222122211212122112112211121222122111111112122211221221111111111111111111", "positions_angstrom": [[8.984, 0.266, 11.364], [0.514, 7.755, 8.177], [7.578, 5.099, 6.215], [5.448, 2.96, 7.57], [0.62, 8.891, 10.555], [6.96, 9.418, 5.998], [9.468, 7.683, 12.353], [9.748, 3.465, 12.46], [1.753, 10.018, 10.217], [1.35, 4.02, 5.631], [0.807, 1.682, 16.331], [0.034, 3.964, 6.615], [0.98, 0.923, 10.406], [4.086, 9.088, 16.06], [3.249, 5.728, 5.861], [6.077, 6.374, 8.469], [7.47, 6.648, 5.642], [10.045, 6.483, 10.067], [9.824, 1.161, 10.395], [3.808, 7.034, 6.625], [7.758, 2.033, 14.441], [9.707, 2.762, 10.953], [5.039, 7.69, 5.796], [6.569, 5.527, 19.08], [3.3, 2.426, 12.234], [3.751, 7.461, 10.842], [5.988, 1.576, 10.555], [4.09, 3.686, 11.603], [6.71, 7.757, 7.902], [0.316, 5.029, 7.807], [5.314, 0.721, 9.407], [2.771, 10.014, 16.188], [4.504, 6.445, 7.999], [2.979, 3.756, 7.702], [0.661, 3.398, 13.227], [2.898, 9.889, 11.355], [8.384, 2.993, 13.244], [4.164, 3.02, 8.526], [8.926, 6.381, 13.192], [6.345, 6.998, 18.491], [4.05, 3.232, 5.378], [2.025, 6.02, 9.488], [5.555, 2.891, 5.963], [0.08, 7.533, 11.213], [9.461, 0.794, 8.809], [3.743, 1.508, 8.935], [9.966, 0.881, 7.28], [5.053, 9.689, 9.99], [0.534, 10.145, 6.967], [2.902, 4.169, 6.111], [2.411, 9.718, 8.706], [6.254, 6.156, 10.014], [6.595, 4.036, 5.451], [5.377, 4.094, 12.41], [0.008, 2.388, 7.003], [3.186, 0.624, 14.985], [1.498, 6.019, 16.221], [3.001, 4.972, 11.763], [1.408, 6.852, 11.933], [0.559, 6.25, 8.818], [9.084, 4.483, 6.05], [4.253, 8.96, 11.208], [1.488, 8.949, 7.621], [4.349, 3.778, 9.954], [8.576, 0.774, 6.47], [6.12, 1.372, 5.788], [6.996, 5.216, 7.751], [7.029, 0.372, 6.724], [2.646, 6.306, 10.953], [2.605, 8.134, 6.735], [6.599, 0.377, 8.348], [6.583, 7.89, 6.278], [5.249, 0.101, 15.048], [5.46, 9.325, 19.009], [6.465, 5.495, 23.614], [1.546, 0.247, 21.808], [4.256, 3.751, 19.429], [2.657, 8.994, 22.089], [8.949, 6.699, 17.458], [9.323, 3.745, 21.609], [3.321, 4.16, 17.759], [5.725, 7.283, 14.021], [8.027, 2.036, 19.924], [1.427, 1.803, 18.245], [4.023, 1.997, 23.578], [7.003, 2.233, 17.755], [0.071, 0.244, 23.195], [4.076, 0.248, 21.614], [9.272, 1.997, 23.569], [2.66, 1.997, 22.098], [7.907, 5.494, 22.086], [9.27, 5.5, 23.565], [6.467, 8.99, 23.614], [2.939, 0.345, 17.666], [1.214, 1.995, 23.622], [5.322, 0.241, 23.198], [4.074, 3.744, 21.614], [3.096, 9.058, 20.04], [9.369, 5.064, 12.274], [6.793, 3.742, 21.807], [4.516, 7.572, 19.529], [5.32, 7.242, 23.192], [9.187, 8.963, 16.164], [5.321, 3.743, 23.199], [7.909, 1.994, 22.091], [3.413, 6.921, 18.111], [2.789, 5.258, 20.061], [1.544, 3.745, 21.808], [5.331, 5.478, 20.122], [8.34, 0.68, 17.669], [9.321, 7.244, 21.602], [6.793, 0.243, 21.804], [0.099, 5.528, 19.755], [8.599, 3.575, 17.83], [0.079, 7.496, 16.366], [0.068, 3.745, 23.197], [9.491, 7.143, 19.34], [2.657, 5.496, 22.092], [1.213, 5.497, 23.616], [9.325, 0.248, 21.607], [3.968, 6.425, 14.256], [4.071, 7.242, 21.608], [6.466, 1.991, 23.618], [9.239, 0.384, 19.485], [1.311, 9.304, 15.962], [2.892, 2.035, 19.856], [4.164, 0.239, 19.363], [5.356, 1.967, 19.092], [0.81, 3.741, 18.2], [5.88, 0.843, 16.682], [0.097, 1.942, 19.808], [0.068, 7.244, 23.189], [8.018, 5.458, 19.866], [1.54, 7.245, 21.797], [4.023, 8.993, 23.564], [7.907, 8.994, 22.084], [9.657, 3.716, 19.456], [8.927, 0.976, 14.755], [6.791, 7.244, 21.796], [1.215, 8.992, 23.614], [1.77, 5.585, 18.344], [9.272, 8.995, 23.559], [4.022, 5.497, 23.569], [6.139, 4.285, 18.113], [5.155, 8.948, 12.534], [0.278, 0.023, 18.279], [7.32, 6.359, 13.117], [8.04, 5.07, 16.106], [4.307, 5.819, 16.4], [7.024, 8.573, 16.992], [1.892, 5.48, 13.93], [7.296, 2.933, 15.711], [1.819, 1.459, 13.22], [8.555, 8.958, 19.858], [9.955, 0.255, 16.294], [6.933, 0.078, 11.92], [9.638, 6.328, 14.654], [6.457, 1.249, 13.83], [6.333, 6.516, 15.738], [7.048, 4.573, 11.217], [0.675, 7.528, 18.319], [6.421, 9.029, 14.81]]}, "structure_after_r2SCAN": {"cell_angstrom": [10.5, 10.5, 29.0], "elements": "O O Si O O O O Si Si O O Si O O O Si O O Si Si Si O O Si O O O Si O O Si Si O O O O O Si Si O O O Si Si O O Si O O Si O O O O O O O O O Si O Si Si O O O O Si Si O O Si Hf O O O Hf Hf O O O Hf O Hf O Hf Hf O O Hf Hf O O O O Hf O O O O Hf Hf O Hf Hf O O O O O O O O O Hf Hf Hf Hf O O O O O Hf O O Hf O O O O Hf O O O Hf Hf O O O Hf O O O O O O Ca Ca Ca Ca O Sn O Sn Ca O O O Ca O O", "tags": "100010111010110001101101111100110011101101010001000101011110010100001000112212121111212222222122211212122112112211121222122111111112122211221221111111111111111111", "positions_angstrom": [[9.138, 0.362, 11.411], [0.514, 7.755, 8.177], [7.578, 5.099, 6.215], [5.448, 2.96, 7.57], [0.548, 9.0, 10.493], [6.96, 9.418, 5.998], [9.407, 7.683, 12.235], [9.713, 3.359, 12.249], [1.752, 10.067, 10.191], [1.35, 4.02, 5.631], [1.041, 1.486, 15.474], [0.034, 3.964, 6.615], [1.054, 1.007, 10.359], [3.99, 8.819, 15.539], [3.249, 5.728, 5.861], [6.077, 6.374, 8.469], [7.47, 6.648, 5.642], [10.033, 6.512, 10.036], [9.905, 1.198, 10.332], [3.808, 7.034, 6.625], [7.714, 1.815, 14.016], [9.726, 2.811, 10.714], [5.039, 7.69, 5.796], [6.489, 5.172, 18.586], [3.244, 2.534, 12.494], [3.802, 7.452, 10.83], [6.035, 1.61, 10.5], [3.99, 3.763, 11.66], [6.71, 7.757, 7.902], [0.316, 5.029, 7.807], [5.3, 0.757, 9.376], [2.735, 9.776, 15.702], [4.504, 6.445, 7.999], [2.979, 3.756, 7.702], [0.559, 3.056, 13.126], [2.866, 9.877, 11.349], [8.26, 2.981, 12.924], [4.164, 3.02, 8.526], [8.953, 6.259, 12.927], [6.285, 6.636, 17.983], [4.05, 3.232, 5.378], [2.046, 6.069, 9.429], [5.555, 2.891, 5.963], [0.055, 7.618, 11.124], [9.461, 0.794, 8.809], [3.743, 1.508, 8.935], [9.966, 0.881, 7.28], [5.042, 9.724, 9.982], [0.534, 10.145, 6.967], [2.902, 4.169, 6.111], [2.411, 9.718, 8.706], [6.237, 6.091, 10.007], [6.595, 4.036, 5.451], [5.293, 4.25, 12.403], [0.008, 2.388, 7.003], [3.168, 0.312, 14.376], [1.364, 5.761, 15.864], [2.84, 4.963, 11.66], [1.41, 6.986, 11.834], [0.559, 6.25, 8.818], [9.084, 4.483, 6.05], [4.221, 8.981, 11.184], [1.488, 8.949, 7.621], [4.323, 3.711, 10.015], [8.576, 0.774, 6.47], [6.12, 1.372, 5.788], [6.996, 5.216, 7.751], [7.029, 0.372, 6.724], [2.632, 6.362, 10.89], [2.605, 8.134, 6.735], [6.599, 0.377, 8.348], [6.583, 7.89, 6.278], [5.366, -0.489, 14.502], [5.412, 8.955, 18.544], [6.4, 5.135, 23.1], [1.481, -0.113, 21.294], [4.235, 3.373, 18.996], [2.592, 8.634, 21.576], [8.889, 6.494, 17.022], [9.258, 3.386, 21.096], [3.106, 3.428, 17.31], [5.678, 6.723, 13.729], [8.039, 1.654, 19.413], [1.581, 1.787, 17.74], [3.958, 1.637, 23.064], [6.914, 1.827, 17.271], [0.005, -0.116, 22.681], [4.011, -0.112, 21.1], [9.206, 1.637, 23.056], [2.595, 1.637, 21.585], [7.842, 5.134, 21.572], [9.205, 5.14, 23.052], [6.401, 8.63, 23.101], [2.947, 0.139, 17.117], [1.149, 1.635, 23.108], [5.256, -0.119, 22.685], [4.008, 3.384, 21.101], [3.02, 8.665, 19.473], [9.671, 4.984, 12.139], [6.727, 3.382, 21.293], [4.449, 7.162, 19.011], [5.255, 6.882, 22.678], [9.178, 8.781, 15.669], [5.256, 3.383, 22.686], [7.844, 1.634, 21.578], [3.454, 6.371, 17.566], [2.748, 4.861, 19.524], [1.478, 3.385, 21.295], [5.291, 5.139, 19.671], [8.355, 0.352, 17.195], [9.255, 6.884, 21.089], [6.728, -0.117, 21.291], [0.05, 5.183, 19.28], [8.453, 3.232, 17.358], [0.009, 7.315, 16.002], [0.003, 3.385, 22.684], [9.447, 6.827, 18.92], [2.592, 5.137, 21.578], [1.148, 5.137, 23.102], [9.26, -0.111, 21.093], [3.815, 6.133, 14.035], [4.006, 6.882, 21.094], [6.4, 1.631, 23.104], [9.347, 0.14, 18.98], [1.268, 9.102, 15.454], [2.85, 1.674, 19.386], [4.097, -0.157, 18.889], [5.309, 1.572, 18.614], [0.593, 3.514, 17.535], [5.962, 0.357, 16.143], [0.173, 1.728, 19.289], [0.003, 6.884, 22.676], [7.951, 5.094, 19.347], [1.475, 6.885, 21.284], [3.958, 8.633, 23.051], [7.842, 8.634, 21.57], [9.561, 3.403, 18.956], [9.075, 1.0, 14.322], [6.726, 6.884, 21.283], [1.15, 8.632, 23.101], [1.649, 5.285, 17.883], [9.207, 8.635, 23.046], [3.956, 5.137, 23.056], [5.962, 3.917, 17.654], [5.147, 8.95, 12.491], [0.353, 0.037, 17.575], [7.389, 6.055, 12.763], [8.124, 4.701, 15.66], [4.323, 5.056, 15.952], [7.131, 8.464, 16.844], [1.691, 5.494, 13.7], [7.119, 2.62, 15.276], [1.934, 1.732, 13.727], [8.59, 8.69, 19.236], [9.963, 0.062, 15.766], [7.099, -0.236, 11.45], [9.67, 6.185, 14.374], [6.598, 0.818, 13.387], [6.252, 5.78, 15.27], [6.87, 4.209, 10.919], [0.644, 7.28, 17.953], [6.447, 8.404, 14.619]]}, "run_times": ["melt and quench of 2 cells with the learned potential PET-MAD, 64 runs (162 atoms): 1,901 to 6,134 s each on 4 vCPUs (AMD EPYC, Intel Xeon).", "r²SCAN relaxation, 128 runs (162 atoms): 123 to 1,045 s each on 16 vCPUs (AMD EPYC, Intel Xeon).", "HSE06 single point, 4 runs (162 atoms): 644 to 1,051 s each on 16 vCPUs (Intel Xeon)."]}